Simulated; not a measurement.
{"material": "amorphous Si₇₉Al₁₁Ba₁₀ oxide", "family": "silicate glasses and oxynitrides", "design": {"base": "Si", "second": "Ba", "second_percent": 10, "third": "Al", "third_percent": 11, "fourth": null, "fourth_percent": 0, "nitrogen": 0}, "nominal_atomic_percent": {"Al": 3.87, "Ba": 3.51, "O": 64.85, "Si": 27.77}, "method": "One cell of this glass, which learned potentials quenched from the melt and DFT then relaxed. One cell's values scatter about the glass's. Springs kept the hot anions from pairing. So fast a quench leaves more disorder than a real glass has, and the composition may really crystallise or unmix. VASP then calculated the cells in r²SCAN+rVV10 at one k-point, without spin. A cell counts as relaxed if no force is over 0.15 eV/Å. A learned potential proposes how the ions follow a strain or a field, and directions in which it slides are pinned. That can leave one cell's modulus a fifth too high. The moduli are Voigt's averages, an upper bound. Neighbours are counted within 1.32 times the cation's usual distance to its three nearest anions, and their means are over the cations. The mean bond length averages each kind of bond's median. The formation energy is from the elements' crystals and molecules, whose runs had their own cutoff and k-meshes, with no correction. The electrons' responses are plain r²SCAN's. The spectrum is of independent electrons on a finer mesh, with the empty bands raised by HSE06's shift. Tauc's line is fitted where α is 30,000 to 200,000 per cm, and no gap is given where it ends well below the cells' lowest transitions. The index is at 633 nm, from ε∞ in a finite field, with that spectrum's dispersion.", "check_against_measurements": {"summary": "Against measurements on dense films and bulk glasses of oxides and oxynitrides, this method's mean error, and its root-mean-square error in a change, were: density 1% low and 5% (45 cases); Young's modulus 18% low and 21% (29 cases); index 1% high and 3% (34 cases); dielectric constant κ 3% low and 37% (76 cases); Tauc gap 13% low and 23% (31 cases, and 1 with no value). Over amorphous materials of all sorts, they were 1% high and 2% for 50 bond lengths, and 1% high and 13% for 53 coordination numbers. No formation energy or thermal conductivity was compared.", "properties": {"density": {"bar": "met", "least_change_taken_as_resolved": "12%"}, "Young's modulus": {"bar": "missed, with an error in a change of 21% (23% among films), against a bar of 11% and 64% for predicting no change", "least_change_taken_as_resolved": "26%"}, "refractive index": {"bar": "missed, with an error in a change of 4.1% among films, against a bar of 3.5% and 19% for predicting no change", "least_change_taken_as_resolved": "7%"}, "dielectric constant κ": {"bar": "missed, with an error in a change of 37% (45% among films), against a bar of 15% and 90% for predicting no change", "least_change_taken_as_resolved": "57%"}, "Tauc gap": {"bar": "missed, with an error in a change of 23%, against a bar of 9% and 39% for predicting no change", "least_change_taken_as_resolved": "26%"}, "mean bond length": {"bar": "missed, with an error in a change of 2.7% among films, against a bar of 2% and 22% for predicting no change", "least_change_taken_as_resolved": "4%"}, "mean coordination number": {"bar": "missed, with an error in a change of 13% (15% among films), against a bar of 10% and 69% for predicting no change", "least_change_taken_as_resolved": "17%"}}}, "atoms_in_the_cell": {"Al": 4, "Ba": 4, "O": 66, "Si": 28}, "density_g_per_cm3": 2.697, "mean_coordination": 4.361, "mean_bond_length_angstrom": 1.87, "formation_energy_ev_per_atom": -3.064, "static_dielectric_constant": 5.169, "refractive_index": 1.519, "tauc_gap_ev": 6.878, "electronic_dielectric_constant": 2.278, "hse06_gap_between_levels_at_gamma_ev": 5.603, "failures": ["It gave no elastic constants. They came out unstable, which this method's noise can cause."], "structure_from_the_learned_potential": {"cubic_cell_side_angstrom": 11.599, "positions_angstrom": {"Al": [[1.869, 2.302, 6.565], [11.419, 3.957, 2.019], [7.607, 7.246, 8.797], [6.414, 2.252, 3.575]], "Ba": [[9.522, 9.506, 6.882], [2.91, 2.971, 3.455], [7.873, 9.405, 3.444], [0.019, 10.787, 3.56]], "O": [[7.326, 1.114, 4.512], [5.352, 1.659, 10.461], [7.069, 9.996, 5.85], [7.912, 8.825, 9.406], [10.674, 0.046, 11.523], [0.285, 5.594, 2.241], [8.674, 1.528, 0.66], [1.227, 3.251, 1.145], [0.698, 7.959, 3.318], [4.974, 8.458, 6.111], [5.814, 5.379, 2.521], [10.04, 7.564, 2.062], [3.348, 1.414, 6.383], [7.203, 5.685, 4.869], [3.616, 9.284, 0.617], [9.004, 3.227, 7.651], [9.365, 5.493, 6.384], [7.887, 6.274, 1.271], [8.211, 8.64, 0.492], [10.286, 1.106, 8.719], [1.117, 4.66, 10.509], [0.813, 11.471, 9.638], [9.365, 10.881, 1.995], [7.782, 3.805, 11.447], [3.488, 0.235, 11.572], [1.614, 5.221, 8.01], [5.511, 3.634, 4.325], [1.033, 6.33, 5.57], [0.651, 7.656, 0.666], [4.676, 6.262, 4.536], [5.534, 1.817, 7.812], [1.277, 10.533, 0.583], [5.998, 9.487, 11.079], [8.947, 7.728, 5.019], [3.509, 0.658, 8.942], [5.562, 10.338, 1.981], [9.48, 11.021, 4.839], [9.768, 1.999, 4.793], [0.229, 2.254, 10.521], [8.574, 0.754, 6.851], [2.755, 8.113, 4.816], [0.3, 9.025, 5.603], [9.979, 6.989, 11.127], [9.827, 3.742, 1.467], [2.86, 2.607, 10.735], [7.647, 5.952, 9.84], [3.394, 6.36, 6.684], [2.318, 3.936, 5.904], [3.091, 11.115, 2.46], [8.24, 10.948, 11.041], [0.831, 1.59, 5.29], [7.72, 1.632, 9.219], [7.56, 7.143, 7.134], [6.186, 3.854, 9.378], [5.01, 1.215, 3.052], [10.744, 4.891, 8.59], [5.756, 5.513, 11.503], [0.462, 6.967, 9.596], [11.259, 9.266, 10.464], [4.842, 10.511, 4.463], [5.648, 7.742, 1.437], [0.142, 3.283, 3.583], [4.833, 10.927, 7.074], [7.371, 2.996, 2.354], [1.108, 2.06, 8.082], [11.187, 3.674, 6.224]], "Si": [[8.901, 1.69, 8.124], [0.226, 1.347, 9.184], [0.567, 5.397, 9.185], [5.85, 5.209, 4.137], [8.726, 0.797, 5.207], [0.044, 7.131, 2.101], [3.772, 1.304, 10.4], [8.265, 6.529, 5.785], [5.501, 10.006, 5.912], [6.862, 4.744, 10.548], [11.226, 2.647, 4.95], [4.299, 0.79, 7.503], [0.213, 10.717, 10.935], [8.422, 3.04, 1.149], [6.223, 2.241, 9.213], [1.386, 3.188, 11.141], [11.432, 7.706, 10.87], [9.039, 7.294, 0.814], [3.984, 7.339, 5.539], [5.212, 9.185, 0.856], [6.253, 6.231, 1.264], [7.614, 9.505, 10.847], [2.07, 5.431, 6.489], [4.658, 11.243, 3.052], [9.2, 0.031, 0.608], [10.081, 4.339, 7.208], [1.132, 7.857, 4.93], [2.848, 10.69, 0.88]]}}, "structure_relaxed_by_dft": {"cubic_cell_side_angstrom": 11.546, "positions_angstrom": {"Al": [[1.921, 2.254, 6.477], [11.383, 3.97, 2.004], [7.606, 7.285, 8.792], [6.39, 2.238, 3.516]], "Ba": [[9.523, 9.516, 6.893], [2.953, 3.285, 3.334], [7.915, 9.402, 3.402], [0.153, 10.78, 3.623]], "O": [[7.339, 1.044, 4.339], [5.328, 1.683, 10.43], [7.064, 9.942, 5.795], [7.939, 8.848, 9.424], [10.553, 0.056, 11.299], [0.481, 5.556, 2.222], [8.775, 1.589, 0.784], [1.161, 3.148, 1.112], [0.611, 7.924, 3.377], [4.996, 8.37, 6.022], [5.662, 5.326, 2.533], [9.965, 7.332, 2.087], [3.381, 1.346, 6.324], [7.123, 5.847, 4.799], [3.538, 9.25, 0.587], [9.0, 3.218, 7.671], [9.273, 5.367, 6.197], [7.759, 6.191, 1.247], [8.204, 8.572, 0.544], [10.268, 1.005, 8.537], [0.993, 4.631, 10.501], [0.837, 11.362, 9.539], [9.516, 10.836, 2.002], [7.784, 3.782, 11.331], [3.441, 0.277, 11.545], [1.619, 5.104, 8.029], [5.581, 3.598, 4.38], [0.999, 6.286, 5.618], [0.608, 7.667, 0.704], [4.537, 6.105, 4.575], [5.544, 1.745, 7.775], [1.212, 10.525, 0.574], [5.954, 9.39, 11.043], [9.018, 7.743, 4.989], [3.511, 0.624, 8.908], [5.497, 10.264, 1.985], [9.504, 10.983, 4.832], [9.725, 2.026, 4.761], [0.191, 2.211, 10.378], [8.444, 0.803, 6.762], [2.719, 8.04, 4.8], [0.329, 9.005, 5.683], [9.918, 6.899, 11.073], [9.763, 3.91, 1.483], [2.813, 2.618, 10.628], [7.489, 6.015, 9.849], [3.346, 6.368, 6.747], [2.35, 3.917, 5.87], [3.036, 11.053, 2.463], [8.077, 10.948, 11.189], [0.84, 1.569, 5.23], [7.72, 1.576, 9.197], [7.689, 7.15, 7.137], [6.199, 3.823, 9.269], [4.962, 1.239, 3.002], [10.649, 5.018, 8.483], [5.64, 5.353, 11.473], [0.504, 6.957, 9.578], [11.148, 9.207, 10.408], [4.792, 10.501, 4.465], [5.523, 7.65, 1.408], [0.157, 3.316, 3.571], [4.832, 10.796, 7.08], [7.298, 3.065, 2.303], [1.151, 2.003, 7.986], [11.175, 3.649, 6.219]], "Si": [[8.864, 1.662, 8.059], [0.245, 1.279, 9.056], [0.536, 5.39, 9.153], [5.811, 5.185, 4.15], [8.702, 0.797, 5.136], [0.053, 7.068, 2.131], [3.749, 1.314, 10.349], [8.281, 6.555, 5.721], [5.494, 9.936, 5.868], [6.796, 4.71, 10.483], [11.195, 2.65, 4.922], [4.304, 0.725, 7.47], [0.182, 10.656, 10.841], [8.407, 3.111, 1.146], [6.224, 2.201, 9.168], [1.321, 3.139, 11.053], [11.357, 7.663, 10.841], [8.965, 7.167, 0.823], [3.939, 7.273, 5.541], [5.129, 9.116, 0.856], [6.127, 6.141, 1.255], [7.576, 9.474, 10.88], [2.06, 5.388, 6.515], [4.608, 11.209, 3.043], [9.206, 0.067, 0.651], [10.029, 4.335, 7.141], [1.096, 7.815, 4.972], [2.788, 10.661, 0.874]]}}, "run_times": ["melt and quench on the learned potential PET-MAD-S 1.6 (with VASP's single points, to correct its pressure), 6 runs (100 to 102 atoms): 6,577 to 7,485 s each on 4 vCPUs (AMD EPYC).", "r²SCAN+rVV10 relaxation in VASP, 6 runs (100 to 102 atoms): 449 to 1,007 s each on 16 vCPUs (AMD EPYC, Intel Xeon).", "r²SCAN response to a field in VASP, 4 runs (100 to 102 atoms): 781 to 2,926 s each on 16 vCPUs (AMD EPYC, Intel Xeon).", "r²SCAN+rVV10 force constants in VASP, 4 runs (100 to 102 atoms): 628 to 1,452 s each on 16 vCPUs (AMD EPYC).", "r²SCAN+rVV10 elastic constants in VASP, 5 runs (100 to 102 atoms): 781 to 1,456 s each on 16 vCPUs (AMD EPYC, Intel Xeon).", "HSE06 levels in VASP, 4 runs (100 to 102 atoms): 136 to 250 s each on 16 vCPUs (AMD EPYC, Intel Xeon).", "r²SCAN optical spectrum in VASP, 4 runs (100 to 102 atoms): 597 to 978 s each on 16 vCPUs (AMD EPYC, Intel Xeon).", "r²SCAN response to a field in VASP (again, by damped steps, as the Born charges had missed their sum rule), 2 runs (100 to 102 atoms): 2,104 to 3,103 s each on 16 vCPUs (AMD EPYC).", "r²SCAN+rVV10 elastic constants in VASP, with no result: 1,133 s on 16 vCPUs (Intel Xeon)."]}